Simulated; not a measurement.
{"title": "Diffusion of Al through TiB₂, by Ti vacancies", "series": ["Al in conducting borides, oxides and phosphides, on a metal's site", "Guests in TiB₂, on the Ti site"], "method": "Plane-wave PAW DFT in our DFT code, in a neutral periodic cell of the ideal crystal, of fixed size, at 0 K, with no zero-point energy or spin–orbit coupling. The learned potential PET-OMat-S 1.0 proposed starting structures, and gives none of the values. r²SCAN relaxed them with quicker settings: a 2×2×2 k-mesh, a smearing of 0.2 eV, coarser grids, larger cores for a host's late metals, and plane waves that fade out around 390 eV. r²SCAN's energies are single points at those structures, on a 6×6×5 mesh (interpolated from a coarser one) with that cutoff at 390 eV and a search for lower electronic and magnetic states, and are extrapolated from a smearing of 0.1 eV to none. PBEsol, RPBE and optB86b-vdW gave single points on the coarse mesh, with spin only where r²SCAN has moments and with those structures stretched to each one's own lattice, and take r²SCAN's correction for the mesh. HSE06 did likewise at r²SCAN's lattice, for r²SCAN's lowest form and highest saddle alone, though a hybrid on so coarse a mesh is unreliable in a conductor.", "search": "The potential found 8 forms and tried 50 paths between them. r²SCAN then made 8 relaxations, screened the saddles that could matter by single points, and made 3 climbing-image elastic bands, from bent starts. No saddle's vibrations were calculated. The search allows one vacancy, within 5.5 Å of the guest, and at most one host atom on a wrong site, so it leaves out clusters of vacancies. This is diffusion through the perfect lattice, while in a real film grain boundaries are often much faster.", "definitions": "The migration barrier is the highest saddle of the lowest path found on which the guest can travel without end, over the defect's lowest form. The pair has to travel as a whole, so the vacancy must also get round the guest, or leave it and come back. A binding energy is positive where the two attract. The activation energies are the highest saddle over the lone guest on its site, with and without the cost of making the vacancy, and hold at low temperature while few guests are paired. But where a vacancy costs less than the binding energy, most guests on these sites are paired in equilibrium, so the one with equilibrium vacancies counts from the pair, and equals the migration barrier. Clusters aren't allowed for. A guest that prefers another sort of site has to pay that difference too. A removed host atom goes to a reservoir at either of two limits. Each is where the host meets that pure element (hexagonal close-packed Ti; α-rhombohedral B) or, if that comes first, where the other element's vacancies cost nothing. Each method has its own limits, which are named as in r²SCAN. These are outer bounds, which ignore antisites, the host's other compounds and any that the guest would form. A relaxation volume is by how much the defect would swell the crystal at a fixed shape (which the bulk modulus also assumes), and directions are on the conventional cell's three axes.", "known_errors": "Against measurements, the main method's activation energies with equilibrium vacancies, taken at a pure element's chemical potential or midway between the two and not at these records' narrower limits, were 51% off on average (2.25 eV, and at worst 101% too high, for Mo in MoSi₂) for 10 cases in TiC, ZrC, NbC, NiAl, MoSi₂, TiSi₂, CoSi₂ and TiN, and 9 were too high. That misses our mark for the values. The other functionals erred alike. The cell's size and the search's limits explain a part. The rest, which wasn't tested, is probably that real samples are off stoichiometry, and diffuse by clusters of defects or along boundaries. So diffusion in a real film may be many decades faster. The barrier wasn't checked apart from the other terms. In tests, a final mesh 1.6 times as dense moved 9 barriers by 0.01 eV on average (0.4% of their size, and 0.03 eV at most), and 21 vacancies' formation energies by 0.03 eV on average (1.4% of their size, and 0.13 eV at most). Cells of twice the size moved 14 barriers by 0.09 eV on average (3.0% of their size, and 0.39 eV at most), and 12 vacancies' formation energies by 0.07 eV on average (2.3% of their size, and 0.29 eV at most). VASP in our DFT code's place moved 7 barriers by 0.01 eV on average (0.3% of their size, and 0.02 eV at most), and 4 vacancies' formation energies by 0.01 eV on average (0.3% of their size, and 0.02 eV at most). The search can miss a lower path or form. Of 53 routes that a test searched again, twice as hard and with other potentials, 4 ended with a saddle or a resting form over 0.1 eV lower, and 2 with one that much higher, by up to 23% of the barrier. Binding energies are less sure in proportion. The denser mesh moved 7 of them by 0.03 eV on average (9% of their size, and 0.06 eV at most), and the larger cells moved 10 by 0.04 eV (10%, and 0.14 eV at most).", "host": {"name": "TiB₂", "structure": "AlB₂ type", "space_group": "P6/mmm (191)", "r²SCAN lattice constants, Å": [3.025, 3.025, 3.222], "r²SCAN bulk modulus, GPa": 263, "supercell": "192 sites, at least 12.1 Å from their images", "formation energy, eV per atom": {"r²SCAN": -1.12, "PBEsol": -1.13, "RPBE": -1.04, "optB86b-vdW": -1.1}, "r²SCAN mean Bader charges, e": {"Ti": 1.54, "B": -0.77}, "r²SCAN chemical potentials, in eV from the pure elements'": {"Ti-rich": {"Ti": 0.0, "B": -1.68}, "B-rich": {"Ti": -3.36, "B": 0.0}}}, "values": {"migration barrier, eV": {"r²SCAN": 5.63, "PBEsol": 5.79, "RPBE": 5.36, "optB86b-vdW": 5.56, "HSE06": 5.79}, "vacancy's formation energy, eV": {"against pure Ti": {"r²SCAN": 5.19, "PBEsol": 5.6, "RPBE": 4.92, "optB86b-vdW": 5.27}, "Ti-rich": {"r²SCAN": 5.19, "PBEsol": 5.6, "RPBE": 4.92, "optB86b-vdW": 5.27}, "B-rich": {"r²SCAN": 1.82, "PBEsol": 2.21, "RPBE": 1.81, "optB86b-vdW": 1.98}}, "activation energy with equilibrium vacancies, eV": {"Ti-rich": {"r²SCAN": 10.76, "PBEsol": 11.31, "RPBE": 10.21, "optB86b-vdW": 10.75}, "B-rich": {"r²SCAN": 7.39, "PBEsol": 7.93, "RPBE": 7.1, "optB86b-vdW": 7.46}}, "binding energy of the lowest pair, eV": {"r²SCAN": 0.06, "PBEsol": 0.08, "RPBE": 0.07, "optB86b-vdW": 0.08}, "activation energy at a fixed concentration of vacancies, eV": {"r²SCAN": 5.57, "PBEsol": 5.71, "RPBE": 5.29, "optB86b-vdW": 5.48}, "r²SCAN binding energy of a pair 5.24 Å apart, partly with the quicker settings, eV": -0.12, "the path's highest hop that moves the guest": {"in which": "the guest moves 2.8 Å", "its top over the lowest pair, eV": {"r²SCAN": 1.88, "PBEsol": 2.05, "RPBE": 1.8, "optB86b-vdW": 1.85}}, "directions": "That barrier is for travel within the (0 0 1) plane or any equivalent. A vacancy that goes further than 5.5 Å from the guest wasn't tried, and might open more directions at that barrier.", "migration barrier in all three dimensions (an upper bound), eV": {"r²SCAN": 8.82, "PBEsol": 8.88, "RPBE": 8.36, "optB86b-vdW": 8.67}, "agreement": "r²SCAN, PBEsol, RPBE and optB86b-vdW put the migration barrier from 5.36 to 5.79 eV, a spread of 8% of r²SCAN's value."}, "rates": {"about": "Each is log₁₀ of a rate in s⁻¹, as ν exp(−E/kT) with that functional's energy. ν is 7.9 THz, the frequency in a sine-shaped well of the limiting hop's r²SCAN height, length and mass. That leaves out the entropy and the number of equivalent hops, which can add two or more decades, and an error of 0.1 eV is 0.75 decades at 400 °C.", "one pair's passages over the highest saddle": {"100 °C": {"r²SCAN": -63.2, "PBEsol": -65.4, "RPBE": -59.4, "optB86b-vdW": -62.2}, "400 °C": {"r²SCAN": -29.3, "PBEsol": -30.5, "RPBE": -27.2, "optB86b-vdW": -28.7}, "800 °C": {"r²SCAN": -13.6, "PBEsol": -14.3, "RPBE": -12.3, "optB86b-vdW": -13.2}}}, "the lowest form, in r²SCAN": {"form": "The guest is on a site of Ti, 0.08 Å from its centre. Empty site: Ti (3.1 Å from the guest).", "guest's nearest atoms' distances, Å": {"B": [2.32, 2.32, 2.33, 2.33, 2.33, 2.33, 2.42, 2.42, 2.42, 2.42, 2.42, 2.42], "Ti": [3.02, 3.02, 3.02, 3.02, 3.02, 3.02]}, "guest's Bader charge, e": 2.43, "guest's Bader volume, Å³": 3.8, "guest's moment, μB": 0.0, "relaxation volume, Å³": -2.5, "atoms around the guest (x y z from it, Å)": "B 1.50 -0.87 1.55; B -1.50 0.87 1.55; B 0.00 -1.73 1.55; B 1.50 0.87 1.55; B 0.00 1.73 1.55; B -1.50 -0.87 1.55; B 0.00 -1.74 -1.68; B 1.50 0.87 -1.68; B -1.50 -0.87 -1.68; B 0.00 1.74 -1.68; B 1.50 -0.87 -1.68; B -1.50 0.87 -1.68; Ti 1.51 -2.61 -0.08; Ti 3.02 0.00 -0.08; Ti -3.02 0.00 -0.08; Ti -1.51 2.61 -0.08; Ti -1.51 -2.61 -0.08; Ti 1.51 2.61 -0.08; Ti 0.00 0.00 -3.33"}, "the highest saddle, in r²SCAN": {"on a hop in which": "an atom of Ti moves 2.99 Å", "that atom's nearest atoms' distances, Å": {"B": [2.04, 2.04, 2.18, 2.18, 2.58, 2.58, 2.58, 2.58], "Al": [2.56]}, "guest's nearest atoms' distances, Å": {"B": [2.22, 2.22, 2.29, 2.3, 2.3, 2.3, 2.48, 2.48, 2.48, 2.48, 2.83, 2.83], "Ti": [2.56, 2.79, 2.79]}, "guest's Bader charge, e": 2.27, "guest's Bader volume, Å³": 4.3, "guest's moment, μB": 0.0, "relaxation volume, Å³": 3.9, "atoms around the guest (x y z from it, Å)": "B -1.28 0.74 -1.65; B -1.28 0.74 1.65; B 0.24 1.59 -1.64; B -1.25 -1.00 -1.64; B 0.24 1.59 1.64; B -1.25 -1.00 1.64; B 1.76 0.67 -1.62; B 0.30 -1.86 -1.62; B 1.76 0.67 1.62; B 0.30 -1.86 1.62; Ti 2.22 -1.28 0.00; Ti -1.27 2.48 0.00; Ti -2.79 -0.14 0.00; B 1.76 -1.02 -1.97; B 1.76 -1.02 1.97; Ti 1.75 2.41 0.00; Ti -1.21 -2.72 0.00; Ti 0.22 -0.13 -3.30; Ti 0.22 -0.13 3.30"}, "path": {"about": "Energies here are r²SCAN's with the quicker settings, over form A, which is the lowest with the final ones. These hops can be repeated without end, and each round advances the guest by 1.51 Å along [0 1 0] on average.", "forms": {"A": {"energy, eV": 0.0, "form": "The guest is on a site of Ti, 0.08 Å from its centre. Empty site: Ti (3.1 Å from the guest)."}, "B": {"energy, eV": 0.1, "form": "The guest is on a site of Ti, 0.11 Å from its centre. Empty site: Ti (2.9 Å from the guest)."}}, "hops": [{"from": "B", "to": "B", "in which": "an atom of Ti moves 2.99 Å", "top, eV": 5.63}, {"from": "B", "to": "B", "in which": "the guest moves 2.8 Å", "top, eV": 1.88}]}, "run_times": ["r²SCAN relaxation of the perfect supercell, in our DFT code (192 atoms): 76 s on 16 vCPUs (AMD EPYC).", "r²SCAN single points at the full cutoff, on the fine mesh with a search for lower electronic states, and on the coarse mesh, in our DFT code, 8 runs (191 to 192 atoms): 688 to 958 s each on 16 vCPUs (AMD EPYC, Intel Xeon).", "single points in PBEsol, RPBE, optB86b-vdW, in our DFT code, 4 runs (191 to 192 atoms): 163 to 1,087 s each on 8 vCPUs (AMD EPYC, Intel Xeon).", "relaxations of a reference crystal or molecule in each functional, in our DFT code, 8 runs (2 to 36 atoms): 5 to 49 s each on 8 vCPUs (AMD EPYC).", "a search for forms and paths with the learned potential PET-OMat-S 1.0, which only proposes structures (191 atoms): 1,538 s on 8 vCPUs (AMD EPYC).", "a stretch of the search for the lowest path, which is many r²SCAN relaxations and elastic bands, in our DFT code (191 atoms): 2,396 s on 16 vCPUs (AMD EPYC).", "single points in HSE06, in our DFT code (191 atoms): 45 s on one H200.", "a search for single sites' forms with the learned potential PET-OMat-S 1.0, which only proposes structures, 2 runs (191 to 192 atoms): 75 to 612 s each on 4 vCPUs (AMD EPYC, Intel Xeon).", "r²SCAN relaxations of one site, in our DFT code, 2 runs (191 to 192 atoms): 74 to 82 s each on 8 vCPUs (AMD EPYC)."]}